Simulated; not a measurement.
{"material": "CaNi2Si", "space_group": "P6_3/mmc (194)", "method": "Plane-wave PAW DFT in our DFT code, on a perfect, fully ordered crystal, which may really be disordered, or stable only at another pressure or temperature. The main method, r²SCAN, relaxed it at 0 K within its space group, and searched its primitive cell for a lower electronic or magnetic state. Its Fermi surface is in r²SCAN, PBEsol, LAK (the meta-GGA of Lebeda, Aschebrock and Kümmel) and HSE06, all from that structure and any moments, with no further search. Spin–orbit coupling is left out unless it's named. The interpolated bands were cut into sheets at a row of energies, for a thermal mean at 295 K, and Chambers's formula was summed over the electrons' semiclassical orbits on them, without magnetic breakdown. Except in any section on phonons, the scattering isn't calculated. Every state is assumed to have either the same mean free path λ or the same relaxation time, whose size then cancels from the weak-field Hall coefficient. In r²SCAN, PBEsol, LAK and HSE06 the sheets are the program's coarser ones, since the run with the usual ones failed. The Hall tensors for assumed scattering in r²SCAN, PBEsol, LAK and HSE06, at 295 K, and any bands' parts of them, come instead from further runs, in which our own code summed the weak-field limit of Chambers's formula over the sheets' triangles, with no orbits. Those sheets were cut at the usual accuracy.", "definitions": "The Hall tensor R is that of E = (R B) × J, and is negative for electrons. Its mean is a third of its trace. The Hall density is 1/|eR|, from that mean, and counts the carriers only for a single round pocket. ρλ is the resistivity times an equal path, and its mean is that of the mean conductivity. The Hall mobility is the size of the mean R over the mean resistivity, so in an anisotropic metal it mixes directions. It's left out where the anisotropy is extreme, or puts it above the mobility for every choice of axes. The ballistic conductance is per area of the named plane. x lies along a, y in the plane of a and b, and z at right angles to both.", "tests": "Our tests, as shares of a Hall tensor's largest component (or of 0.5e-10 m³/C, if that is more), for assumed scattering: in the main method, finer meshes and sheets moved about 4,000 metals' tensors at 0 K by a median 0.3%, about one in 100 by over 10%, and the worst by 56%. Our own sum over the triangles stands in for the orbits where the usual sheets failed, where ρλ differs over tenfold between directions, or where the tensors at 0 and 295 K lie very far apart. In PBEsol, VASP with BoltzTraP2 repeated 131 cells of up to 8 atoms within a median 2.5% for equal paths and 5% for equal times, though a tenth were over about 20% off, and the worst 73%. The finer settings moved the mean transverse magnetoresistance at 100 T nm by a median 0.3% of itself and up to 20%, where it's over 0.001%. HSE06's k-mesh is twice as coarse as the others', and neither it nor the phonons' meshes were tested.", "lab_check": "Our Hall coefficients missed their lab check, which was fixed beforehand for equal paths. In 15 nonmagnetic compounds at room temperature, two of them silicides and none an aluminide, the main method's differed from the measured ones by a median 59%, with one sign wrong, and 5 of 14 elements' signs were wrong too. For equal times the compounds' differed by 57%, with no sign wrong. With the phonons' own scattering they differed by 39%, with no sign wrong, in the 14 that gave a value. Most of the measurements are of films or were read off figures, and three doubtful ones were left out. Other studies of three of our worst misses, which we looked for only afterwards, differ from those used by up to tenfold and lie nearer to ours, so these figures may overstate our errors up to twofold.", "doubts": ["Some of these results are doubtful; see the notes after them."], "with_the_phonons'_scattering": "Its phonons weren't calculated, so its stability is unchecked too.", "Hall_coefficient_at_295_K_for_assumed_scattering_1e-10_m3_C": {"r²SCAN": {"equal_mean_free_paths": {"field along a": -1.47, "field along c": 1.22, "mean": -0.573}, "equal_relaxation_times": {"field along a": -0.878, "field along c": 0.75, "mean": -0.335}}, "PBEsol": {"equal_mean_free_paths": {"field along a": -0.982, "field along c": 1.16, "mean": -0.268}, "equal_relaxation_times": {"field along a": -0.709, "field along c": 0.626, "mean": -0.264}}, "LAK": {"equal_mean_free_paths": {"field along a": -2.15, "field along c": 1.35, "mean": -0.984}, "equal_relaxation_times": {"field along a": -1.11, "field along c": 0.912, "mean": -0.439}}, "HSE06": {"equal_mean_free_paths": {"field along a": -2.71, "field along c": 1.61, "mean": -1.27}, "equal_relaxation_times": {"field along a": -1.7, "field along c": 1.12, "mean": -0.759}}}, "its_mean_for_equal_paths": {"sign": "All 4 methods with a value have it negative, though they share that assumption.", "range_across_methods_1e-10_m3_C": 1.0, "as_percent_of_their_mean_size": 130.0}, "from_that_mean": {"r²SCAN": {"sign": "as of electrons", "Hall_density_1e22_per_cm3": 10.9, "Hall_density_per_atom": 1.82, "Hall_mobility_for_each_nm_of_path_cm2_V_s": 0.574}, "PBEsol": {"sign": "as of electrons", "Hall_density_1e22_per_cm3": 23.3, "Hall_density_per_atom": 3.9, "Hall_mobility_for_each_nm_of_path_cm2_V_s": 0.273}, "LAK": {"sign": "as of electrons", "Hall_density_1e22_per_cm3": 6.34, "Hall_density_per_atom": 1.06, "Hall_mobility_for_each_nm_of_path_cm2_V_s": 0.963}, "HSE06": {"sign": "as of electrons", "Hall_density_1e22_per_cm3": 4.91, "Hall_density_per_atom": 0.821, "Hall_mobility_for_each_nm_of_path_cm2_V_s": 1.23}}, "by_band_in_r²SCAN_for_equal_paths": {"about": "The bands near the Fermi level, upwards in energy, but for those with next to no part. Two that a screw axis sticks together on a face of the zone count as one.", "bands": [{"percent_of_the_conductivity": 29.0, "part_of_the_mean_Hall_coefficient_1e-10_m3_C": 1.22}, {"percent_of_the_conductivity": 71.0, "part_of_the_mean_Hall_coefficient_1e-10_m3_C": -1.79}]}, "magnetoresistance": {"about": "The rise of the resistivity in a field, in % and to no finer than 0.001, for equal paths. It depends only on the field times the path. A mean is over fields and currents along x, y and z. These values have no lab check.", "transverse_mean": {"r²SCAN": {"100 T nm": 2.0, "1000 T nm": 25.0}, "PBEsol": {"100 T nm": 2.2, "1000 T nm": 28.0}, "LAK": {"100 T nm": 1.8, "1000 T nm": 23.0}, "HSE06": {"100 T nm": 1.7, "1000 T nm": 22.0}}, "longitudinal_mean": {"r²SCAN": {"100 T nm": 1.2, "1000 T nm": 11.0}, "PBEsol": {"100 T nm": 1.4, "1000 T nm": 13.0}, "LAK": {"100 T nm": 1.1, "1000 T nm": 10.0}, "HSE06": {"100 T nm": 0.92, "1000 T nm": 9.7}}, "in_r²SCAN_at_100_T_nm": {"field along x": {"current along x": 0.98, "current along y": 2.0, "current along z": 1.8}, "field along y": {"current along x": 2.0, "current along y": 1.1, "current along z": 1.8}, "field along z": {"current along x": 2.1, "current along y": 2.1, "current along z": 1.7}}}, "Fermi_surface": {"r²SCAN": {"rho_lambda_1e-16_ohm_m2": {"along a": 7.34, "along c": 35.6, "mean": 9.98}, "mean_speed_1e5_m_s": 6.32, "ballistic_conductance_1e15_S_m2": {"(0001)": 0.329, "(10-10)": 0.913, "(11-20)": 0.901, "(10-11)": 0.87}}, "PBEsol": {"rho_lambda_1e-16_ohm_m2": {"along a": 7.23, "along c": 34.1, "mean": 9.8}, "mean_speed_1e5_m_s": 6.1, "ballistic_conductance_1e15_S_m2": {"(0001)": 0.339, "(10-10)": 0.93, "(11-20)": 0.912, "(10-11)": 0.886}}, "LAK": {"rho_lambda_1e-16_ohm_m2": {"along a": 7.55, "along c": 34.5, "mean": 10.2}, "mean_speed_1e5_m_s": 6.16, "ballistic_conductance_1e15_S_m2": {"(0001)": 0.333, "(10-10)": 0.886, "(11-20)": 0.88, "(10-11)": 0.845}}, "HSE06": {"rho_lambda_1e-16_ohm_m2": {"along a": 7.79, "along c": 30.1, "mean": 10.3}, "mean_speed_1e5_m_s": 7.98, "ballistic_conductance_1e15_S_m2": {"(0001)": 0.353, "(10-10)": 0.866, "(11-20)": 0.858, "(10-11)": 0.827}}}, "at_0_K": {"Hall_coefficient_1e-10_m3_C": {"r²SCAN": {"equal_mean_free_paths": {"field along a": -1.57, "field along c": 1.12, "mean": -0.675}, "equal_relaxation_times": {"field along a": -0.957, "field along c": 0.706, "mean": -0.403}}}, "largest_change_of_a_component_with_finer_meshes_and_sheets_in_r²SCAN": {"equal_mean_free_paths": {"1e-10_m3_C": 0.071, "percent_of_the_largest_component": 4.5}, "equal_relaxation_times": {"1e-10_m3_C": 0.016, "percent_of_the_largest_component": 1.6}}}, "copper_calculated_likewise": {"Hall_coefficient_at_295_K_1e-10_m3_C": {"with_the_phonons'_scattering": {"r²SCAN": -0.399, "PBEsol": -0.389, "RPBE": -0.477}, "equal_mean_free_paths": {"r²SCAN": -0.357, "PBEsol": -0.358, "LAK": -0.35, "HSE06": -0.375}, "equal_relaxation_times": {"r²SCAN": -0.452, "PBEsol": -0.453, "LAK": -0.444, "HSE06": -0.472}}, "transverse_magnetoresistance_at_100_T_nm_percent": {"r²SCAN": 0.027, "PBEsol": 0.027, "LAK": 0.027, "HSE06": 0.028}}, "structure_in_r²SCAN": {"conventional_cell": {"lengths_A": [3.9624, 3.9624, 9.8338], "angles_deg": [90.0, 90.0, 120.0]}, "primitive_vectors_A": [[3.9624, 0.0, 0.0], [-1.9812, 3.4316, 0.0], [0.0, 0.0, 9.8338]], "fractional_sites": [["Ca", 0.3333, 0.6667, 0.25], ["Ca", 0.6667, 0.3333, 0.75], ["Ni", 0.3333, 0.6667, 0.5382], ["Ni", 0.6667, 0.3333, 0.0382], ["Ni", 0.6667, 0.3333, 0.4618], ["Ni", 0.3333, 0.6667, 0.9618], ["Si", 0.0, 0.0, 0.0], ["Si", 0.0, 0.0, 0.5]]}, "notes_on_the_results": {"doubts": ["In HSE06 the program warned of a possible lower state, with a gap or unpaired spins, though true metals can get that warning too. None was searched for.", "In r²SCAN its bands' parts of the mean Hall coefficient for equal paths nearly cancel, so unequal scattering could change even its sign.", "In r²SCAN its ρλ differs 4.9-fold between directions, so a polycrystal's Hall coefficient can lie far from this mean."]}, "run_times": ["r²SCAN relaxation of the crystal, with a search for lower electronic states, in our DFT code (8 atoms): 128 s on 32 vCPUs (Intel Xeon).", "r²SCAN Fermi sheets at 295 K, with their orbits in a magnetic field, in our DFT code, in which at least one calculation stopped for want of memory: 29 s on 16 vCPUs (AMD EPYC 9755).", "r²SCAN Fermi sheets at 295 K, with their orbits in a magnetic field, in our DFT code (8 atoms): 74 s on 16 vCPUs (Intel Xeon).", "r²SCAN Fermi sheets at 0 K, with their orbits in a magnetic field, in our DFT code, 2 runs (8 atoms): 29 to 113 s each on 16 vCPUs (Intel Xeon).", "PBEsol Fermi sheets at 295 K, with their orbits in a magnetic field, in our DFT code, in which at least one calculation stopped for want of memory: 35 s on 16 vCPUs (AMD EPYC).", "PBEsol Fermi sheets at 295 K, with their orbits in a magnetic field, in our DFT code (8 atoms): 41 s on 16 vCPUs (AMD EPYC).", "LAK Fermi sheets at 295 K, with their orbits in a magnetic field, in our DFT code, in which at least one calculation stopped for want of memory: 82 s on 16 vCPUs (AMD EPYC 9755).", "LAK Fermi sheets at 295 K, with their orbits in a magnetic field, in our DFT code (8 atoms): 30 s on 16 vCPUs (AMD EPYC 9R45).", "HSE06 Fermi sheets at 295 K, with their orbits in a magnetic field, in our DFT code, in which at least one calculation stopped for want of memory: 91 s on 16 vCPUs (AMD EPYC 9755).", "HSE06 Fermi sheets at 295 K, with their orbits in a magnetic field, in our DFT code (8 atoms): 55 s on 16 vCPUs (AMD EPYC).", "r²SCAN Fermi sheets at 295 K, for the sum over their triangles, in our DFT code (8 atoms): 319 s on 16 vCPUs (AMD EPYC).", "PBEsol Fermi sheets at 295 K, for the sum over their triangles, in our DFT code (8 atoms): 555 s on 16 vCPUs (Intel Xeon).", "LAK Fermi sheets at 295 K, for the sum over their triangles, in our DFT code (8 atoms): 273 s on 16 vCPUs (AMD EPYC).", "HSE06 Fermi sheets at 295 K, for the sum over their triangles, in our DFT code (8 atoms): 327 s on 16 vCPUs (AMD EPYC)."]}